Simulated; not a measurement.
{"formula": "Zr2SbAs", "space_group": "R3m", "property": "plasma frequency and Fermi velocity", "method": {"name": "r²SCAN", "program": "The DFT code and BoltzTraP2 26.3.1", "known_error": "In our tests on 28 metals, its plasma frequencies missed the measured ones by 13% in the median and were mostly too high, most of all in the magnets Fe and FeSn, at 1.7 and 2.6 times the measured."}, "notes": ["BoltzTraP2 interpolated the bands from 5538 irreducible k-points. The sums over the Fermi surface are at 300 K, without spin–orbit coupling. The plasma frequency is Drude's, unscreened. All electrons are taken to have one mean free path λ, which isn't calculated. Correlations that make electrons heavier are left out."], "caution": "Some of these results are doubtful; see the notes after them.", "structure": {"cell": {"a": 3.889, "c": 20.525}, "sites": [["Zr", "3a", 0, 0, 0], ["Zr", "3a", 0, 0, 0.189], ["Sb", "3a", 0, 0, 0.4271], ["As", "3a", 0, 0, 0.5958]], "relaxed_in": "r²SCAN", "starting_structure": "a calculated one from the Alexandria database"}, "values": {"plasma_frequency_eV": 0.96, "rms_fermi_velocity_1e5_m_per_s": 3.06, "resistivity_times_mean_free_path_1e-16_ohm_m2": 177, "lowest_plasma_frequency_eV": 0.7, "highest_plasma_frequency_eV": 1.06, "resistivity_times_mean_free_path_along_best_axis_1e-16_ohm_m2": 146, "resistivity_times_mean_free_path_along_worst_axis_1e-16_ohm_m2": 305}, "ground_state": {"method": "r²SCAN", "program": "dft", "energy_above_hull_meV_per_atom": 47, "magnetic_order": "none"}, "notes_on_the_results": {"notes": ["The plasma frequency is 1.06 eV in the ab plane and 0.70 along c, with a root mean square of 0.96. On their own k-mesh, these sums have 0.084 states per eV and atom at the Fermi level.", "The resistivity times λ is 146 × 10⁻¹⁶ Ω m² in the ab plane and 305 along c, with a harmonic mean of 177.", "In this method it has few carriers, whose number rests on a slight overlap of the bands, so these figures are only rough.", "The remaining notes are on the crystal's structure and ground state.", "The crystal lies 47 meV per atom above another structure of this formula, one built by analogy with a form of Zr₂SbP, in space group P6_3/mmc."]}, "run_times": {"this_property": ["r²SCAN single point with band energies, 6 runs (4 atoms, 500 k-points): from 11 s (bands at 266 k-points) to 25 s (bands at 320 k-points) on 4 vCPUs, summing to 1.8 min.", "r²SCAN single point with band energies, 4 runs (4 atoms, 500 k-points): from 6 s (bands at 663 k-points) to 72 s (bands at 2,769 k-points) on 16 vCPUs, summing to 2.2 min.", "BoltzTraP2, band interpolation and Boltzmann transport, 4 runs (4 atoms, 3 bands): from 3 s (98 irreducible k-points) to 21 s (1,794 irreducible k-points) on 4 vCPUs (AMD EPYC), summing to 33 s.", "BoltzTraP2, band interpolation and Boltzmann transport (4 atoms, 3 bands, 5,538 irreducible k-points): 1.8 min on 32 vCPUs (Intel Xeon).", "Together these used 1.7 vCPU-hours."]}}